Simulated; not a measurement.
{"material": "PtS₂ on HfS₂, parallel", "series": ["One layer on HfS₂, parallel, on a common lattice: the upper layer changes", "PtS₂ on one layer, parallel, on a common lattice: the lower layer changes"], "method": "Plane-wave PAW DFT in VASP, with static nuclei and a dipole correction, for a free-standing stack. It's relaxed in r²SCAN+rVV10 at 400 eV and 12×12 k-points, and again in each of rev-vdW-DF2, optB86b-vdW and LDA, on that method's own lattice. The layers are strained to one lattice, at which their tensions cancel, so there is no moiré. HSE06-D3(BJ) gives single points on the r²SCAN+rVV10 structures, at 350 eV and 9×9 k-points. Levels are generalised Kohn–Sham ones, on the mesh and the lines of symmetry, or for HSE06 on its mesh and at the main method's edges and valleys. Spin–orbit coupling is left out unless it's named, and starts with spin were tried in r²SCAN+rVV10. Each layer's type of structure is assumed, and it may never have been made in that form. The whole upper layer is shifted along the cell's long diagonal, and at each shift only its mean place in the plane is held. Each stacking keeps its symmetry, which in the hollows is threefold. Barriers and stresses are read from a Fourier series through those energies and slopes. Real bilayers switch by moving their walls, so the barrier gives no coercive field. The FFT grids are set by hand, so that compared runs share them, and VASP warns wherever one is under its accurate size.", "definitions": "In the eclipsed stacking the facing anions lie over each other, and the hollow ones are a third and two thirds of the cell's long diagonal from it. A stacking's letters are its planes' sites from the bottom, with capitals for the anions and a space between layers. Two layers are parallel if the sites run the same way from the first plane of each to its second. The binding energy is against the layers alone on the same lattice, per area of one interface, and a spacing is between the facing planes of atoms. The potential's step is the electrostatic potential in the vacuum above less that below, and so is positive where the dipole points up. An electron's vacuum level is that much higher below than above. The polarisation is the dipole per area, which is ε₀ times the step. The moved electrons are those that cross the middle of a gap as the layers are put together.", "known_errors": ["Against measurements, r²SCAN+rVV10's mean absolute error, as a share of their mean, is 16% for the steps of BN's and four dichalcogenides' parallel stacks of 2 to 6 layers (chiefly Wang et al., arXiv:2108.07659, and Cao et al., arXiv:2407.20303; 14 values, mostly too low; 18% in changes between like cases, with 13 of 16 the right way; mark met); 2.8% for a BN bilayer's steps up to 1.7 GPa (arXiv:2609.30491; 5 values, mostly too high; 13% in changes between like cases, with 10 of 10 the right way; mark met); 6% for the splittings at K between the layers of WSe₂ (2 values; 36% in changes between like cases, with 1 of 1 the right way; mark met); 7% for bilayers' shear modes (10 values, mostly too low; 29% in changes between like cases, with 4 of 4 the right way; mark met); 6% for their breathing modes (7 values, mostly too low; 48% in changes between like cases, with 5 of 5 the right way; mark met); 51% for a shear wall's width in WS₂ (Weston et al., arXiv:1911.12664, who don't define it; 1 value, too high; mark missed); 0.3% for hexagonal layers' lattice constants, against their bulk crystals' (11 values, mostly too high; 2.2% in changes between like cases, with 53 of 53 the right way; mark met); 1.6% for the distances between layers' middles, against their bulk crystals' (13 values, mostly too high; 3.4% in changes between like cases, with 67 of 67 the right way; mark met). The marks are our own, and were set beforehand.", "Barriers and binding energies weren't checked against measurements. In an early sample of these bilayers, the bridge's energy differs from the RPA's by 6% (40 cases, and 30% at worst) in r²SCAN+rVV10, and by 77% (40 cases, mostly above, and 124% at worst) in HSE06-D3(BJ). Neither the RPA nor HSE06-D3(BJ) has its own spacings, on which that energy depends steeply.", "The LDA has no long-range dispersion. Its binding energies in an early sample of bilayers differ from r²SCAN+rVV10's by 34% (144 cases, mostly below, and 50% at worst).", "In an early sample, Quantum ESPRESSO differs from VASP by 7% (47 cases, mostly below, and at worst −9.9 against +1.9 mV) in the step, and 11% (56 cases, mostly below, and 18% at worst) in the bridge's energy. Each such percentage is the sum of the differences' sizes over the sum of the values'. A later case can differ by more than the sample's worst.", "A Janus layer's own step differs between the codes through Quantum ESPRESSO's potentials, which were made for PBE. In one MoSSe layer its step is 11% under VASP's with PseudoDojo's and 5% over with SG15's, while harder potentials move VASP's by under 2%.", "Band edges and gaps weren't checked against measurements. These methods' gaps, HSE06's included, are usually under a free layer's quasiparticle gap."], "layers_from_the_bottom": [{"layer": "HfS₂", "structure": "octahedral (T)", "r²SCAN+rVV10": {"own_lattice_constant_A": 3.627, "strain_percent": -1.47, "size_of_its_own_step_V": 0.0}}, {"layer": "PtS₂", "structure": "octahedral (T)", "r²SCAN+rVV10": {"own_lattice_constant_A": 3.527, "strain_percent": 1.31, "size_of_its_own_step_V": 0.0}}], "symmetry": "The two hollow stackings aren't related by symmetry, so they can differ in energy, and their dipoles needn't be opposite.", "lattice_constant_A": {"r²SCAN+rVV10": 3.574, "rev-vdW-DF2": 3.58, "optB86b-vdW": 3.576, "LDA": 3.54}, "binding_energy_in_the_lower_hollow_meV_per_A2": {"r²SCAN+rVV10": 18.75, "LDA": 14.32}, "stackings": {"first hollow": {"sites": "AbC AbC", "spacing_A": {"r²SCAN+rVV10": 2.933, "rev-vdW-DF2": 2.824, "optB86b-vdW": 2.837, "LDA": 2.647}, "potential's_step_mV": {"r²SCAN+rVV10": -97.7, "rev-vdW-DF2": -124.4, "optB86b-vdW": -112.2, "LDA": -144.1, "HSE06-D3(BJ)": -100.4}, "upward_force_left_on_the_upper_layer_eV_per_A_per_cell": {"HSE06-D3(BJ)": -0.113}, "electrons_moved_up_1e12_per_cm2": {"r²SCAN+rVV10": [3.44]}, "shear_mode_of_rigid_layers_per_cm": {"r²SCAN+rVV10": 19.0, "rev-vdW-DF2": 20.7, "optB86b-vdW": 20.3, "LDA": 24.1}, "breathing_mode_of_rigid_layers_per_cm": {"r²SCAN+rVV10": 30.0, "rev-vdW-DF2": 31.3, "optB86b-vdW": 30.8, "LDA": 34.7}, "gap_eV": {"r²SCAN+rVV10": 1.194, "rev-vdW-DF2": 0.829, "rev-vdW-DF2 with spin–orbit coupling": 0.769, "optB86b-vdW": 0.844, "LDA": 0.595, "HSE06": 1.71}, "valence_and_conduction_edges_against_the_vacuum_above_eV": {"r²SCAN+rVV10": [-6.489, -5.295], "rev-vdW-DF2": [-6.354, -5.526], "rev-vdW-DF2 with spin–orbit coupling": [-6.292, -5.523], "optB86b-vdW": [-6.318, -5.475], "LDA": [-6.233, -5.638], "HSE06": [-6.829, -5.119]}, "their_places": {"r²SCAN+rVV10": ["0.25 of the way from Γ to K, with 20% and 80% on the layers from the bottom", "M, with 99% and 1% on the layers from the bottom"], "rev-vdW-DF2 with spin–orbit coupling": ["0.27 of the way from Γ to K, with 19% and 81% on the layers from the bottom", "M, with 99% and 1% on the layers from the bottom"], "HSE06": ["0.25 of the way from Γ to K, with 24% and 76% on the layers from the bottom", "M, with 99% and 1% on the layers from the bottom"]}}, "second hollow": {"sites": "AbC BcA", "energy_over_the_first_hollow_meV_per_cell": {"r²SCAN+rVV10": 19.08, "optB86b-vdW": 27.76, "LDA": 42.74, "HSE06-D3(BJ)": 36.26}, "spacing_A": {"r²SCAN+rVV10": 3.091, "rev-vdW-DF2": 3.026, "optB86b-vdW": 3.032, "LDA": 2.915}, "potential's_step_mV": {"r²SCAN+rVV10": -29.7, "rev-vdW-DF2": -37.9, "optB86b-vdW": -32.6, "LDA": -14.9, "HSE06-D3(BJ)": -27.8}, "upward_force_left_on_the_upper_layer_eV_per_A_per_cell": {"HSE06-D3(BJ)": -0.107}, "electrons_moved_up_1e12_per_cm2": {"r²SCAN+rVV10": [1.02]}, "shear_mode_of_rigid_layers_per_cm": {"r²SCAN+rVV10": 13.1, "rev-vdW-DF2": 12.5, "optB86b-vdW": 12.5, "LDA": 12.1}, "breathing_mode_of_rigid_layers_per_cm": {"r²SCAN+rVV10": 30.1, "rev-vdW-DF2": 30.3, "optB86b-vdW": 30.2, "LDA": 31.0}, "gap_eV": {"r²SCAN+rVV10": 1.32, "rev-vdW-DF2": 0.987, "rev-vdW-DF2 with spin–orbit coupling": 0.926, "optB86b-vdW": 0.992, "LDA": 0.831, "HSE06": 1.849}, "valence_and_conduction_edges_against_the_vacuum_above_eV": {"r²SCAN+rVV10": [-6.537, -5.217], "rev-vdW-DF2": [-6.413, -5.426], "rev-vdW-DF2 with spin–orbit coupling": [-6.352, -5.426], "optB86b-vdW": [-6.375, -5.383], "LDA": [-6.319, -5.489], "HSE06": [-6.885, -5.036]}, "their_places": {"r²SCAN+rVV10": ["0.27 of the way from Γ to K, with 19% and 81% on the layers from the bottom", "M, with 99% and 1% on the layers from the bottom"], "rev-vdW-DF2 with spin–orbit coupling": ["0.30 of the way from Γ to K, with 18% and 82% on the layers from the bottom", "M, with 99% and 1% on the layers from the bottom"], "HSE06": ["0.27 of the way from Γ to K, with 24% and 76% on the layers from the bottom", "M, with 100% and 0% on the layers from the bottom"]}}, "bridge": {"sites": "midway between the hollows", "energy_over_the_first_hollow_meV_per_cell": {"r²SCAN+rVV10": 26.4, "LDA": 42.99, "HSE06-D3(BJ)": 45.54}, "spacing_A": {"r²SCAN+rVV10": 3.13, "LDA": 2.915}, "potential's_step_mV": {"r²SCAN+rVV10": -30.4, "LDA": -19.6, "HSE06-D3(BJ)": -33.4}, "upward_force_left_on_the_upper_layer_eV_per_A_per_cell": {"HSE06-D3(BJ)": -0.106}}, "eclipsed": {"sites": "AbC CaB", "energy_over_the_first_hollow_meV_per_cell": {"r²SCAN+rVV10": 85.69, "optB86b-vdW": 92.16, "LDA": 95.76, "HSE06-D3(BJ)": 143.49}, "spacing_A": {"r²SCAN+rVV10": 3.64, "rev-vdW-DF2": 3.541, "optB86b-vdW": 3.542, "LDA": 3.466}, "potential's_step_mV": {"r²SCAN+rVV10": 67.0, "rev-vdW-DF2": 78.1, "optB86b-vdW": 80.6, "LDA": 130.1, "HSE06-D3(BJ)": 53.2}, "upward_force_left_on_the_upper_layer_eV_per_A_per_cell": {"HSE06-D3(BJ)": -0.095}}}, "sliding_between_the_hollows": {"change_in_the_step_from_the_first_to_the_second_mV": {"r²SCAN+rVV10": 68.0, "rev-vdW-DF2": 86.6, "optB86b-vdW": 79.6, "LDA": 129.2, "HSE06-D3(BJ)": 72.6}, "half_the_change_in_polarisation_pC_per_m": {"r²SCAN+rVV10": 0.301, "rev-vdW-DF2": 0.383, "optB86b-vdW": 0.352, "LDA": 0.572, "HSE06-D3(BJ)": 0.321}, "methods_agree_on_that_change's_sign": "yes", "methods_agree_on_the_lower_hollow": "yes", "barrier_from_the_lower_hollow_meV_per_cell": {"r²SCAN+rVV10": 27.24, "LDA": 46.78}, "barrier_from_the_lower_hollow_meV_per_A2": {"r²SCAN+rVV10": 2.463, "LDA": 4.311}, "barrier_from_the_higher_hollow_meV_per_cell": {"r²SCAN+rVV10": 8.16, "LDA": 4.04}, "largest_shear_stress_out_of_the_lower_hollow_MPa": {"r²SCAN+rVV10": 544.0, "optB86b-vdW": 641.0, "LDA": 898.0}}, "r²SCAN+rVV10_along_the_long_diagonal": {"shift_from_the_eclipsed_stacking_A": [0.0, 1.032, 2.063, 2.579, 3.095, 3.611, 4.127, 5.158], "energy_meV_per_cell": [85.69, 57.04, 0.0, 13.63, 26.4, 24.81, 19.08, 58.88], "spacing_A": [3.64, 3.364, 2.933, 3.032, 3.13, 3.129, 3.091, 3.384], "potential's_step_mV": [67.0, 27.9, -97.7, -62.1, -30.4, -24.9, -29.7, 31.1]}, "r²SCAN+rVV10_structure_in_the_first_hollow": {"cell_A": [[3.0949, -1.7868, 0.0], [3.0949, 1.7868, 0.0], [0.0, 0.0, 23.0]], "fractional_positions": {"S": "0.0000 0.0000 0.3196; 0.6667 0.6667 0.4467; 0.0000 0.0000 0.5743; 0.6667 0.6667 0.6804", "Hf": "0.3333 0.3333 0.3831", "Pt": "0.3333 0.3333 0.6272"}}, "run_times": ["r²SCAN+rVV10 relaxation in VASP, 13 runs (3 to 6 atoms): 53 to 416 s each on 8 vCPUs (AMD EPYC, Intel Xeon).", "r²SCAN+rVV10 relaxation in VASP, 8 runs (3 to 6 atoms): 103 to 745 s each on 16 vCPUs (AMD EPYC, Intel Xeon).", "r²SCAN+rVV10 single point and bands in VASP, 2 runs (6 atoms): 229 to 270 s each on 16 vCPUs (AMD EPYC, Intel Xeon).", "r²SCAN+rVV10 single points in VASP, 2 runs (6 atoms): 543 to 796 s each on 8 vCPUs (AMD EPYC).", "rev-vdW-DF2 relaxation in VASP, 18 runs (3 to 6 atoms): 35 to 1,274 s each on 8 vCPUs (AMD EPYC, Intel Xeon).", "rev-vdW-DF2 single point and bands in VASP, 2 runs (6 atoms): 164 to 185 s each on 8 vCPUs (AMD EPYC, Intel Xeon).", "rev-vdW-DF2 single point and bands with spin–orbit coupling in VASP, 2 runs (6 atoms): 343 to 772 s each on 16 vCPUs (AMD EPYC).", "rev-vdW-DF2 single points in VASP, 2 runs (6 atoms): 473 to 499 s each on 8 vCPUs (AMD EPYC, Intel Xeon).", "optB86b-vdW relaxation in VASP, 18 runs (3 to 6 atoms): 29 to 677 s each on 8 vCPUs (AMD EPYC, Intel Xeon).", "optB86b-vdW single point and bands in VASP, 2 runs (6 atoms): 139 to 205 s each on 8 vCPUs (AMD EPYC).", "optB86b-vdW single points in VASP, 2 runs (6 atoms): 781 to 1,114 s each on 8 vCPUs (AMD EPYC, Intel Xeon).", "LDA relaxation in VASP, 18 runs (3 to 6 atoms): 16 to 1,684 s each on 8 vCPUs (AMD EPYC, Intel Xeon).", "LDA single point and bands in VASP, 2 runs (6 atoms): 175 to 488 s each on 8 vCPUs (AMD EPYC, Intel Xeon).", "LDA single points in VASP, 2 runs (6 atoms): 540 to 557 s each on 8 vCPUs (AMD EPYC, Intel Xeon).", "HSE06-D3(BJ) single point in VASP, 4 runs (6 atoms): 931 to 1,821 s each on 32 vCPUs (AMD EPYC, Intel Xeon).", "r²SCAN+rVV10 single points with spin in VASP, 2 runs (6 atoms): 303 to 757 s each on 8 vCPUs (AMD EPYC).", "r²SCAN+rVV10 single points of the layers, together and alone, in VASP, 2 runs (6 atoms): 132 to 256 s each on 8 vCPUs (AMD EPYC, Intel Xeon)."]}